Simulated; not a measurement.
{"formula": "Y3Se4", "space_group": "I4/mmm", "property": "Bader charges", "method": {"name": "r²SCAN+rVV10, with Bader's analysis of the density", "program": "our DFT code", "known_error": "In our tests on over 100 crystals, our DFT code's and VASP's mean charges of an element differed by 0.01 e in the median, and by about 0.3 e at most, in perchlorates, where our DFT code's match a calculation with all the electrons."}, "notes": ["Sites are numbered by element in the order of the structure's list, and are given only where an element's atoms differ by 0.05 e or more.", "A Bader charge is not an oxidation state: in a salt it's usually smaller, and in an alloy it also counts how the atoms share the space.", "Our own script averages the atoms' charges, and gives any maximum of the density on a bond between two like atoms of a non-metal or metalloid to those atoms.", "Electrons between the atoms, as in an electride, count as an atom's unless the density has a maximum there."], "values": {"mean_charges_e": {"Y": 1.86, "Se": -1.4}, "charges_of_unlike_sites_e": {"Se1": -1.35, "Se2": -1.45}, "mean_basin_volumes_Å3": {"Y": 15.4, "Se": 34.6}}, "structure": {"cell": {"a": 5.714, "c": 11.314}, "sites": [["Y", "2a", 0, 0, 0], ["Y", "4d", 0, 0.5, 0.25], ["Se", "4c", 0, 0.5, 0], ["Se", "4e", 0, 0, 0.2528]], "relaxed_in": "r²SCAN+rVV10", "starting_structure": "a calculated one from the Alexandria database"}, "ground_state": {"method": "r²SCAN+rVV10", "program": "our DFT code", "energy_above_hull_meV_per_atom": 36, "magnetic_order": "none"}, "notes_on_the_results": {"notes": ["The remaining notes are on the crystal's structure and ground state.", "The crystal lies 36 meV per atom above another structure of this formula, one built by analogy with a form of Y₃Se₂S₂, in space group C2/m."]}, "run_times": {"this_property": ["Our DFT code, r²SCAN+rVV10 single point with Bader charges (7 atoms, 432 k-points): 22 s on 4 vCPUs (Intel Xeon)."]}}